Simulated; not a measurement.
{"formula": "CoPd3", "space_group": "R-3m", "property": "orbital make-up of the electronic states", "method": {"name": "r²SCAN, with Löwdin's projections of the states", "program": "our DFT code", "known_error": "In our tests on 61 crystals, our DFT code and VASP agreed within 0.05 eV on a centre and 1 point on a share nine times in ten, but another choice of orbitals often changes a share by 10 to 60% of itself, and typically moves a centre by 0.1 eV, or by 0.3 for an early metal's d and 0.7 for a metal's p."}, "notes": ["Our DFT code projects the states on free atoms' orbitals, made orthogonal by Löwdin's method, and our own script averages over energy, so counts and shares are approximate.", "A shell's centre is the mean energy of the middle 80% of its filled states, over all its element's atoms, and its marks are the means around their 10% and 90% points. Its count includes its share of the bonds, so a formally empty shell has one too.", "Energies are from the Fermi level, and states are counted down to −12 eV. A shell may have gaps between its marks, so its centre is a mean and needn't be a level. Weight in a distant band can pull a mark far out, and the centre too.", "Densities of states are of both spins, and are converged to about 5%, except beside narrow peaks and in dips. Those at the Fermi level are averaged over about 0.1 eV, so beside a steep edge they take in its tail.", "The rest of the states lies in shells that aren't named, such as most elements' outer s, or in no orbital, as between the atoms. Most metals' empty p shells aren't projected on, so their neighbours' counts and shares take in part of that weight.", "The remaining notes are on the crystal's structure and ground state.", "r²SCAN puts the magnetic metals Cr, Fe and Co too low in energy beside many of their compounds, so one that has been made can seem unstable, most of all where that element is among its competing phases.", "r²SCAN can give a metal moments that are too large, or that the real one lacks, and can choose the wrong order."], "caution": "The crystal's structure or ground state is in some doubt; see the notes after the results.", "values": {"filled_shells": {"Co 3d": {"electrons_per_atom": 7.6, "centre_eV": -2.8, "lower_mark_eV": -4.9, "upper_mark_eV": -0.6}, "Pd 4d": {"electrons_per_atom": 9.3, "centre_eV": -2.83, "lower_mark_eV": -5.0, "upper_mark_eV": -0.7}}, "states_at_the_fermi_level_per_eV_per_atom": 0.84, "mean_states_per_eV_per_atom_in_ranges_from_the_fermi_level": {"−1.5 to 0 eV": 1.51, "−0.3 to 0 eV": 1.03, "0 to 0.3 eV": 0.8, "0 to 1.5 eV": 0.69}, "shares_at_the_fermi_level_percent": {"Pd 4d": 54, "Co 3d": 35, "the rest": 10}, "states_at_the_fermi_level_per_eV_per_atom_of_its_element": {"Co 3d": 1.19, "Pd 4d": 0.61}}, "structure": {"cell": {"a": 2.718, "c": 26.373}, "sites": [["Co", "3a", 0, 0, 0], ["Pd", "3b", 0, 0, 0.5], ["Pd", "6c", 0, 0, 0.2552]], "relaxed_in": "r²SCAN", "starting_structure": "a guess, made by putting other elements into another crystal's structure, and relaxing or resizing it with learned potentials"}, "ground_state": {"method": "r²SCAN", "program": "our DFT code", "energy_above_hull_meV_per_atom": 30, "magnetic_order": "ferromagnetic"}, "notes_on_the_results": {"notes": ["Within 1.5 eV of the Fermi level the density of states, per eV and atom and averaged over about 0.1 eV, is highest (1.97) at −1.30 eV. Within 1.5 eV of the Fermi level it is lowest (0.29) at the upper end of that range.", "The remaining notes are on the crystal's structure and ground state.", "Another structure of this formula, one from Alexandria in space group P4/mmm, lies 26 meV per atom below the crystal."]}, "run_times": {"this_property": ["Our DFT code, r²SCAN single point with density of states (4 atoms, 15×15×15 k-mesh, 28×28×28 k-mesh for the density of states, spin-polarised): 58 s on 16 vCPUs (AMD EPYC)."]}}